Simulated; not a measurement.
{"formula": "Na2Cu(C5O5)2·6H2O", "space_group": "P-1", "property": "effective masses", "method": {"name": "r²SCAN+rVV10 without spin–orbit coupling or phonons, as the bare bands' conductivity masses, averaged over each edge's carriers at 300 K", "program": "The DFT code and BoltzTraP2 26.3.1", "known_error": "We have no test on magnets or on bands as narrow as its electrons' and holes', whose masses depend strongly on the functional, and whose real carriers often hop as small polarons."}, "notes": ["A carrier's mass is the harmonic mean over directions.", "The distance to the next band is the least at one k-point, among the states within 0.1 eV of the edge.", "A density-of-states mass is that of one band with both spins which would hold as many carriers.", "The moments are held in their order, which a real crystal may have lost at 300 K. Another order, even of nearly the same energy, can halve or double a heavy mass.", "Values are capped at 50 mₑ. A heavier mass is only rough, and the interpolation's noise can make it far too light.", "Coordinates of k are in the reciprocal axes of the conventional cell.", "The remaining notes are on the crystal's structure and ground state.", "r²SCAN binds monovalent Cu in oxides too weakly against divalent Cu and the metal, by about 0.1 eV for each Cu atom in our test against measurement. So it makes Cu₂O unstable against CuO and Cu, though the real one is stable.", "Without a U, the gap in r²SCAN+rVV10 of a compound with moments on an open d shell can be several times too narrow.", "r²SCAN+rVV10 can choose the wrong magnetic order, or give one to a crystal that really has none."], "caution": "Some of these results are doubtful; see the notes after them.", "structure": {"cell": {"a": 6.142, "b": 7.966, "c": 8.753, "alpha": 84.11, "beta": 83.09, "gamma": 70.05}, "sites": [["Na", "2i", 0.2551, 0.0003, 0.422], ["Cu", "1a", 0, 0, 0], ["H", "2i", 0.1558, 0.7666, 0.7114], ["H", "2i", 0.1822, 0.6919, 0.5502], ["H", "2i", 0.3093, 0.1584, 0.9327], ["H", "2i", 0.2683, 0.1714, 0.6949], ["H", "2i", 0.3142, 0.2895, 0.5475], ["H", "2i", 0.4203, 0.9524, 0.8748], ["C", "2i", 0.1984, 0.6363, 0.047], ["C", "2i", 0.2049, 0.6797, 0.2036], ["C", "2i", 0.2611, 0.5111, 0.301], ["C", "2i", 0.2716, 0.4442, 0.0398], ["C", "2i", 0.3099, 0.3644, 0.1975], ["O", "2i", 0.1304, 0.8026, 0.604], ["O", "2i", 0.1389, 0.7522, 0.9361], ["O", "2i", 0.1653, 0.8333, 0.2426], ["O", "2i", 0.2673, 0.4965, 0.4427], ["O", "2i", 0.2782, 0.0475, 0.9119], ["O", "2i", 0.2964, 0.3616, 0.922], ["O", "2i", 0.3484, 0.1666, 0.5927], ["O", "2i", 0.3729, 0.2017, 0.2351]], "relaxed_in": "r²SCAN+rVV10", "starting_structure": "a measured one from the Crystallography Open Database"}, "values": {"electron_mass_mₑ": 18, "electron_masses_by_direction_mₑ": {"at 5° from b": 6.5, "at 7° from the normal to the bc plane": "over 50", "normal to the ab plane": "over 50"}, "electron_density_of_states_mass_mₑ": 8.3, "effective_density_of_conduction_states_at_300_K_per_cm3": 6e+20, "conduction_bottom_at": "zone-boundary point k = (0.5, 0, 0)", "distance_to_the_next_conduction_band_of_its_spin_eV": 0.56, "distance_to_the_conduction_bottom_of_the_other_spin_eV": 0.62, "hole_mass_mₑ": 4.8, "hole_masses_by_direction_mₑ": {"at 7° from b": 3.1, "at 28° from the normal to the bc plane": 4.3, "at 7° from [10−1]": 14}, "hole_density_of_states_mass_mₑ": 3.7, "effective_density_of_valence_states_at_300_K_per_cm3": 1.8e+20, "valence_top_at": "zone-boundary point k = (0, 0, 0.5)", "distance_to_the_next_valence_band_of_its_spin_eV": 0.09, "distance_to_the_valence_top_of_the_other_spin_eV": 0.01}, "ground_state": {"method": "r²SCAN+rVV10", "program": "dft", "energy_above_hull_meV_per_atom": 167, "magnetic_order": "ferromagnetic", "kind_of_order_is_decided_in_this_method": false}, "notes_on_the_results": {"notes": ["Electrons, whose edge lies at the zone-boundary point k = (0.5, 0, 0): 6.54 mₑ at 5° from b, 68 at 7° from the normal to the bc plane and 980 normal to the ab plane, with a harmonic mean of 17.8. Their density-of-states mass, that of one band with both spins which would hold as many carriers as all their valleys do, is 8.28 mₑ. At the edge's own wavevector, the next band of its spin lies 0.63 eV higher. Among the states within 0.1 eV of the edge, that vertical distance falls to about 0.56 eV. The other spin's edge lies about 0.62 eV higher.", "HSE06 puts the conduction bottom at zone-boundary point k = (0.5, 0.5, 0), so the electrons' masses may differ from these.", "The gap of these bands, 1.40 eV, is well under HSE06's, 2.63, but HSE06 can overstate the gaps of such compounds, so either may be the nearer.", "The remaining notes are on the crystal's structure and ground state.", "Its volume ends 5% smaller than in the measured structure from which it began.", "The magnetic order is undecided, since the lowest states are too close to rank with confidence."]}, "run_times": {"this_property": ["r²SCAN+rVV10 single point with band energies, 4 runs (41 atoms, 120 k-points, spin-polarised): from 57 s (bands at 71 k-points) to 86 s (bands at 320 k-points) on 16 vCPUs (AMD EPYC), summing to 5.1 min.", "BoltzTraP2, band interpolation and Boltzmann transport (41 atoms, 9 bands, 333 irreducible k-points): 4 s on 4 vCPUs (Intel Xeon).", "Together these used 81 vCPU-minutes."]}}